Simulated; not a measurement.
{"formula": "ZnMnGa4Se8", "space_group": "C2", "property": "refractive index and optical absorption", "method": {"name": "r²SCAN+rVV10 by independent particles, moved to HSE06's gap, without excitons, local fields, phonons or spin–orbit coupling", "program": "dft", "known_error": "We have no test on magnets, and in our tests on 54 other crystals with direct gaps over 1.2 eV, it missed the refractive index measured below the gap by 3% on average."}, "notes": ["In a magnet one shift for all transitions is crude, and those within an ion's own shell, which colour many such crystals, are missing.", "The onsets share the error of HSE06's gap. In our tests on eight chalcogenides of divalent manganese, HSE06 missed the measured gap by 0.3 eV on average, and was about 1 eV too narrow in the one oxide.", "The remaining notes are on the crystal's structure and ground state.", "Without a U, the gap in r²SCAN+rVV10 of a compound with moments on an open d shell can be several times too narrow.", "r²SCAN+rVV10 can choose the wrong magnetic order, or give one to a crystal that really has none."], "values": {"refractive_index_at_long_wavelengths": 2.57, "electronic_permittivity": 6.59, "refractive_index_at_589_nm": 2.76, "birefringence_at_long_wavelengths": 0.003, "birefringence_at_589_nm": 0.002, "abbe_number": null, "onset_of_direct_absorption_at_1_per_μm_eV": 2.66, "onset_above_band_gap_eV": 0.07, "onset_of_direct_absorption_at_10_per_μm_eV": 3.28, "direct_absorption_at_589_nm_per_μm": 0, "efficiency_of_an_ideal_solar_cell_0.5_μm_thick_by_direct_absorption_percent": 9.2}, "structure": {"cell": {"a": 7.892, "b": 10.853, "c": 7.894, "beta": 90.03}, "sites": [["Zn", "2a", 0, 0, 0], ["Mn", "2b", 0, 0.4986, 0.5], ["Ga", "2a", 0, 0.4984, 0], ["Ga", "2b", 0, 0.0002, 0.5], ["Ga", "4c", 0.2497, 0.2494, 0.7533], ["Se", "4c", 0.0103, 0.8673, 0.7467], ["Se", "4c", 0.0125, 0.3633, 0.2413], ["Se", "4c", 0.2425, 0.1354, 0.4904], ["Se", "4c", 0.2455, 0.6313, 0.9871]], "relaxed_in": "r²SCAN+rVV10", "starting_structure": "a calculated one from the Alexandria database"}, "ground_state": {"method": "r²SCAN+rVV10", "program": "dft", "energy_above_hull_meV_per_atom": 1, "magnetic_order": "antiferromagnetic"}, "notes_on_the_results": {"notes": ["Every transition is moved up by 0.61 eV, which makes the least direct gap 2.59 eV, as in HSE06. That is also its band gap.", "The transition across r²SCAN+rVV10's least direct gap is allowed: its Kane energy 2|p|²/m is 1.64 eV, as a mean over polarisations. Another strong transition lies only 0.05 eV higher, and isn't counted.", "The polarisations' onsets lie close together: their spread, from where one reaches 1 per μm to where all do, is 0.04 eV.", "Up to 10 eV, the mean ε₂, smoothed by 0.1 eV, has a peak of 10 at 6.6 eV.", "The mean index rises by 0.2023 from 656 to 486 nm, for an Abbe number of 8.7, which doesn't count, since the crystal absorbs at or near those wavelengths.", "Sunlight (AM1.5G) offers 5.2 mA/cm² above the band gap of 2.59 eV, of which a film 500 nm thick on a mirror, with no reflection at its front, absorbs 4.4. With only the radiative loss of a perfect absorber with that gap, a film's efficiency would be 9.2%."]}, "run_times": {"this_property": ["HSE06 single point with band energies (28 atoms, 12 k-points, bands at 7 k-points, spin-polarised): 3.0 min on 32 vCPUs (AMD EPYC).", "r²SCAN+rVV10 single point with independent-particle optics (28 atoms, 64 k-points, 32-point k-mesh for the optics, 341 bands, k·p interpolation between the k-points, spin-polarised): 3.4 min on 16 vCPUs (AMD EPYC).", "r²SCAN+rVV10 single point with independent-particle optics (28 atoms, 64 k-points, 1 k-point for the optics, 58 empty bands, spin-polarised): 3.6 min on 16 vCPUs (AMD EPYC).", "Together these used 3.5 vCPU-hours."]}}